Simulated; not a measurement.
{"formula": "Y2Pd4GaSi3", "space_group": "P-4m2", "property": "relaxed structure and formation energy", "method": {"name": "r²SCAN", "program": "dft", "known_error": "On alloys and other crystals with few anions or none in our tests, it missed measured formation enthalpies by 0.05 eV per atom and volumes by 1.5% on average. Its competing phases and elements may have used any of our builds. Put on one zero, their energies agreed within 0.13 meV per atom in nine of ten, but about one magnetic run in fifty ended in another state."}, "notes": ["A learned potential took the relaxation's first steps, and DFT finished it. No distortion of lower symmetry was looked for, except any that an order of spins or orbitals brings, so the crystal may be unstable against one.", "The hull is built from a list of measured and predicted phases of these elements, in the same method. Most of those were relaxed by a learned potential and then loosely by DFT, which in a few left the potential's cell as it was.", "In our tests the cohesive energies of 22 transition metals missed by 0.4 eV per atom on average, and a compound carries its elements' errors in proportion.", "The states at the Fermi level are averaged over about 0.1 eV.", "A label such as Pd1 counts that element's sites, in the structure's order.", "Our list of phases has no other structure of this formula, so none was compared."], "structure": {"cell": {"a": 4.145, "c": 10.101}, "sites": [["Y", "2g", 0, 0.5, 0.2503], ["Pd", "1a", 0, 0, 0], ["Pd", "1b", 0.5, 0.5, 0], ["Pd", "2g", 0, 0.5, 0.635], ["Ga", "1c", 0.5, 0.5, 0.5], ["Si", "1d", 0, 0, 0.5], ["Si", "2g", 0, 0.5, 0.8692]], "relaxed_in": "r²SCAN", "before_relaxation": {"source": "a calculated one from the Alexandria database", "space_group": "P-4m2", "cell": {"a": 4.185, "c": 10.097}, "sites": [["Y", "2g", 0, 0.5, 0.251], ["Pd", "1a", 0, 0, 0], ["Pd", "1b", 0.5, 0.5, 0], ["Pd", "2g", 0, 0.5, 0.6355], ["Ga", "1c", 0.5, 0.5, 0.5], ["Si", "1d", 0, 0, 0.5], ["Si", "2g", 0, 0.5, 0.8707]]}}, "values": {"formation_energy_eV_per_atom": -0.924, "energy_above_hull_meV_per_atom": 21, "cohesive_energy_eV_per_atom": 5.07, "band_gap_eV": 0.0, "states_at_fermi_level_per_eV_per_atom": 0.47, "unenhanced_sommerfeld_coefficient_mJ_per_K2_per_mol_of_atoms": 1.1, "density_g_per_cm3": 7.25, "volume_Å3_per_atom": 17.35, "magnetic_order": "none", "dimensions_of_bonding": 3, "is_polar": false, "nearest_neighbours_Å": {"Pd–Si": 2.37, "Pd–Ga": 2.48, "Y–Pd": 3.15}, "neighbours": {"Y": "8 Pd (4 at 3.15 and 4 at 3.27 Å), 6 Si (4 at 3.17 and 2 at 3.26 Å) and 2 Ga at 3.26 Å [1 more Si at 3.85 Å]", "Pd1 and Pd2": "4 Si at 2.46 Å, 4 Pd at 2.93 Å and 4 Y at 3.27 Å", "Pd3": "3 Si (1 at 2.37 and 2 at 2.48 Å), 2 Ga at 2.48 Å and 4 Y at 3.15 Å", "Ga": "4 Pd at 2.48 Å, 4 Si at 2.93 Å and 4 Y at 3.26 Å [distorted cuboctahedron]", "Si1": "4 Pd at 2.48 Å, 4 Ga at 2.93 Å and 4 Y at 3.26 Å [distorted cuboctahedron]", "Si2": "5 Pd (1 at 2.37 and 4 at 2.46 Å) and 4 Y at 3.17 Å"}, "shortest_distances_of_other_pairs_Å": {"Si–Si": 3.95}, "lowest_mixture_of_other_formulas": [{"formula": "YPd2Si2", "space_group": "I4/mmm", "share_of_atoms": 0.75, "formation_energy_eV_per_atom": -0.976, "structure_is_from": "the Materials Project"}, {"formula": "YPd3Ga2", "space_group": "P6_3/mmc", "share_of_atoms": 0.15, "formation_energy_eV_per_atom": -0.853, "structure_is_from": "Alexandria"}, {"formula": "YPdGa2", "space_group": "Cmcm", "share_of_atoms": 0.1, "formation_energy_eV_per_atom": -0.857, "structure_is_from": "the Materials Project"}], "energy_above_that_mixture_meV_per_atom": 21}, "notes_on_the_results": {"notes": ["The formation energy is relative to hcp Y (ferromagnetic in r²SCAN, unlike the real metal; the moments lower that metal by about 40 meV per Y atom), fcc Pd (ferromagnetic in r²SCAN, unlike the real metal; the moments lower that metal by about 10 meV per Pd atom), α-Ga and diamond Si.", "No lower state came from starting with parallel or opposed spins."]}, "run_times": {"relaxation_and_ground_state": ["The learned potential PET-MAD, first guess at the structure, which DFT may not use (10 atoms): 13 s on 4 vCPUs (AMD EPYC).", "r²SCAN single point, 10 runs: from 9 s (10 atoms, 196 k-points, light settings) to 51 s (20 atoms, 98 k-points, spin-polarised, light settings) on 4 vCPUs, summing to 3.9 min.", "r²SCAN single point, 2 runs (20 atoms, spin-polarised, light settings): 29 s (108 k-points) and 29 s (128 k-points) on 16 vCPUs (AMD EPYC).", "r²SCAN relaxation (10 atoms, 256 k-points, 4 steps): 10 s on 16 vCPUs (AMD EPYC).", "r²SCAN single point with band energies (10 atoms, 256 k-points, bands at 126 k-points): 14 s on 16 vCPUs (AMD EPYC).", "Together these used 38 vCPU-minutes."]}}